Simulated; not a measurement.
{"formula": "Ca2ZnP2", "space_group": "Cmc2_1", "property": "electric field gradients and quadrupole couplings", "method": {"name": "r²SCAN", "program": "dft", "known_error": "In our tests on 74 crystals, 83 quadrupole couplings of various elements lay typically 10% from the measured ones, and within 25% four times in five, though small ones can be far off."}, "notes": ["The gradients are for atoms at rest. Vzz is the tensor's principal value of largest size. A coupling is the size of eQVzz/h, for the isotope's tabulated quadrupole moment Q (Stone, IAEA, INDC(NDS)-0833, 2021). A site's number counts its element's sites in the structure's order.", "The remaining notes are on the crystal's structure and ground state.", "The gap in r²SCAN is typically 20 to 30% too narrow, by our tests."], "caution": "Some of these results are doubtful; see the notes after them.", "structure": {"cell": {"a": 4.064, "b": 15.467, "c": 6.993}, "sites": [["Ca", "4a", 0, 0.0326, 0], ["Ca", "4a", 0, 0.2041, 0.333], ["Zn", "4a", 0, 0.4054, 0.1513], ["P", "4a", 0, 0.1695, 0.7367], ["P", "4a", 0, 0.4379, 0.7944]], "relaxed_in": "r²SCAN", "starting_structure": "a calculated one, made by putting other elements into a structure from the Materials Project or the Crystallography Open Database and relaxing it with the learned potential PET-OMat"}, "values": {"sites": {"Ca1": {"Vzz_1e21_V_per_m2": 1.52, "asymmetry": 0.33, "isotope": "43Ca", "quadrupole_coupling_size_MHz": 1.5, "highest_NQR_line_MHz": 0.318}, "Ca2": {"Vzz_1e21_V_per_m2": 2.09, "asymmetry": 0.25, "isotope": "43Ca", "quadrupole_coupling_size_MHz": 2.06, "highest_NQR_line_MHz": 0.438}, "Zn": {"Vzz_1e21_V_per_m2": -3.15, "asymmetry": 0.94, "Vzz_axis": "along a", "isotope": "67Zn", "quadrupole_coupling_size_MHz": 9.31, "highest_NQR_line_MHz": 2.49}, "P1": {"Vzz_1e21_V_per_m2": -4.45, "asymmetry": 0.57}, "P2": {"Vzz_1e21_V_per_m2": 5.14, "asymmetry": 0.82}}}, "ground_state": {"method": "r²SCAN", "program": "dft", "energy_above_hull_meV_per_atom": 0, "magnetic_order": "none"}, "notes_on_the_results": {"notes": ["Where the asymmetry is near 1, Vzz's sign and axis say little."]}, "run_times": {"this_property": ["r²SCAN single point with electric field gradients (10 atoms, 162 k-points): 16 s on 4 vCPUs (AMD EPYC)."]}}